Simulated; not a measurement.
{"formula": "YNiGeSi", "space_group": "Cmcm", "property": "relaxed structure and formation energy", "method": {"name": "r²SCAN", "program": "dft", "known_error": "On alloys and other crystals with few anions or none in our tests, it missed measured formation enthalpies by 0.05 eV per atom and volumes by 1.5% on average. Its competing phases and elements may have used any of our builds. Put on one zero, their energies agreed within 0.13 meV per atom in nine of ten, but about one magnetic run in fifty ended in another state."}, "notes": ["A learned potential took the relaxation's first steps, and DFT finished it. No distortion of lower symmetry was looked for, except any that an order of spins or orbitals brings, so the crystal may be unstable against one.", "The hull is built from a list of measured and predicted phases of these elements, in the same method. Most of those were relaxed by a learned potential and then loosely by DFT, which in a few left the potential's cell as it was.", "In our tests the cohesive energies of 22 transition metals missed by 0.4 eV per atom on average, and a compound carries its elements' errors in proportion.", "The states at the Fermi level are averaged over about 0.1 eV.", "Our list of phases has no other structure of this formula, so none was compared."], "values": {"formation_energy_eV_per_atom": -0.844, "energy_above_hull_meV_per_atom": 0, "cohesive_energy_eV_per_atom": 5.17, "band_gap_eV": 0.0, "states_at_fermi_level_per_eV_per_atom": 0.33, "unenhanced_sommerfeld_coefficient_mJ_per_K2_per_mol_of_atoms": 0.79, "density_g_per_cm3": 6.15, "volume_Å3_per_atom": 16.77, "magnetic_order": "none", "dimensions_of_bonding": 3, "is_polar": false, "nearest_neighbours_Å": {"Ni–Si": 2.3, "Ni–Ge": 2.31, "Y–Ge": 3.05}, "neighbours": {"Y": "6 Ge (4 at 3.05 and 2 at 3.25 Å), 4 Si (2 at 3.07 and 2 at 3.09 Å) and 4 Ni at 3.08 Å", "Ni": "4 Si (2 at 2.30 and 2 at 2.31 Å), 1 Ge at 2.31 Å and 4 Y at 3.08 Å", "Ge": "1 Ni at 2.31 Å, 2 Ge at 2.48 Å and 6 Y (4 at 3.05 and 2 at 3.25 Å)", "Si": "4 Ni (2 at 2.30 and 2 at 2.31 Å), 4 Si at 2.84 Å and 4 Y (2 at 3.07 and 2 at 3.09 Å)"}, "shortest_distances_of_other_pairs_Å": {"Ni–Ni": 3.63, "Ge–Si": 3.98}, "lowest_mixture_of_other_formulas": [{"formula": "YNiGe2", "space_group": "Cmcm", "share_of_atoms": 0.5, "formation_energy_eV_per_atom": -0.745, "structure_is_from": "the Materials Project"}, {"formula": "YNiSi2", "space_group": "Cmcm", "share_of_atoms": 0.5, "formation_energy_eV_per_atom": -0.872, "structure_is_from": "the Materials Project"}], "energy_above_that_mixture_meV_per_atom": -35}, "structure": {"cell": {"a": 4.011, "b": 16.66, "c": 4.016}, "sites": [["Y", "4c", 0, 0.1098, 0.25], ["Ni", "4c", 0, 0.3178, 0.25], ["Ge", "4c", 0, 0.4565, 0.25], ["Si", "4c", 0, 0.7494, 0.25]], "relaxed_in": "r²SCAN", "before_relaxation": {"source": "a calculated one from the Open Quantum Materials Database", "space_group": "Cmcm", "cell": {"a": 4.037, "b": 16.766, "c": 4.062}, "sites": [["Y", "4c", 0, 0.1095, 0.25], ["Ni", "4c", 0, 0.3175, 0.25], ["Ge", "4c", 0, 0.4565, 0.25], ["Si", "4c", 0, 0.7492, 0.25]]}}, "notes_on_the_results": {"notes": ["The formation energy is relative to hcp Y (ferromagnetic in r²SCAN, unlike the real metal; the moments lower that metal by about 40 meV per Y atom), ferromagnetic fcc Ni, diamond Ge and diamond Si.", "The relaxed crystal is itself among the listed phases, one from OQMD.", "No lower state came from starting with parallel or opposed spins."]}, "run_times": {"relaxation_and_ground_state": ["The learned potential PET-OMat, first guess at the structure, which DFT may not use (8 atoms): 11 s on 4 vCPUs (AMD EPYC).", "r²SCAN single point, 8 runs (8 atoms): from 8 s (288 k-points, light settings) to 20 s (280 k-points, spin-polarised, light settings) on 4 vCPUs (AMD EPYC), summing to 1.8 min.", "r²SCAN single point, 4 runs (16 atoms, spin-polarised, light settings): from 12 s to 23 s (both of those: 144 k-points) on 16 vCPUs (AMD EPYC), summing to 66 s.", "r²SCAN relaxation, 2 runs (8 atoms): 11 s (270 k-points, 6 steps) and 14 s (630 k-points, 4 steps) on 16 vCPUs (AMD EPYC).", "r²SCAN single point with band energies (8 atoms, 360 k-points, bands at 292 k-points): 10 s on 16 vCPUs (AMD EPYC).", "Together these used 35 vCPU-minutes."]}}